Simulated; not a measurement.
{"formula": "Ag2CdSiTeSe3", "space_group": "Cm", "property": "point defect", "of": {"defect": "Se on Te's site"}, "method": {"name": "HSE06 supercell at one k-point, with the atoms held where r²SCAN+rVV10 left them after a search in PBEsol, and corrected for its size", "program": "VASP 6.6.1, with our DFT code for the band gap and the permittivities, and pydefect 0.10.1 for the correction"}, "notes": ["Charges from +2 to −2 were calculated, in a supercell of 48 atoms whose images lie 11.1 Å apart. There, at one mean-value k-point, away from Γ, VASP relaxed 15 defect structures with PBEsol, and then, with r²SCAN+rVV10, the best at each charge that the defect held. A relaxation stops, often at its first step in the second functional, once it is predicted to gain under 4 meV more in the first or 8 meV in the second, and that gain is counted. One that runs out of steps may have up to 50 meV left. The size correction (after Kumagai and Oba) uses a static permittivity of 9.7 to 11.2 by axis.", "VASP then ran HSE06 on one of the defect's structures and on the perfect cell, with the atoms held. Those are the states that were stable in r²SCAN or might become so, and the hybrid hasn't tested any other charge. The valence-band top is the perfect cell's highest level, moved by r²SCAN's step from its k-point to the true top, and the gap of 1.2 eV is HSE06's by our DFT code. These values leave out spin–orbit coupling, which hardly changes the ground state's gap.", "An electron that might trap itself beside it wasn't sought. Only the nearest neighbours are listed, so longer bonds may be left out.", "The remaining notes are on the crystal's structure and ground state.", "r²SCAN+rVV10 puts Cu's and Ag's filled d levels too high, so such a compound's gap is typically 0.6 to 1.1 eV too narrow, and can close."], "structure": {"cell": {"a": 8.453, "b": 8.272, "c": 7.328, "beta": 124.04}, "sites": [["Ag", "4b", 0, 0.2284, 0], ["Cd", "2a", 0.4725, 0, 0.4823], ["Si", "2a", 0.965, 0, 0.4795], ["Te", "2a", 0.3234, 0, 0.7419], ["Se", "2a", 0.8543, 0, 0.7006], ["Se", "4b", 0.3675, 0.2787, 0.2518]], "relaxed_in": "r²SCAN+rVV10", "starting_structure": "a calculated one from the Open Quantum Materials Database"}, "values": {"host_band_gap_eV": 1.21, "stable_charges": [0], "transition_levels": []}, "ground_state": {"method": "r²SCAN+rVV10", "program": "our DFT code", "energy_above_hull_meV_per_atom": 62, "magnetic_order": "none"}, "notes_on_the_results": {"notes": ["The defect is neutral at every Fermi level, with no level found in the gap. No positive state was found to be stable in the gap. No negative state was found to be stable in the gap.", "Counting from the valence-band top, the study from r²SCAN+rVV10's energies, in the same gap, has no level in the gap.", "At a charge of 0, it has 1 Si at 2.32 Å, 2 Ag at 2.68 Å and 1 Cd at 2.68 Å, where Te had 1 Si at 2.52 Å, 2 Ag at 2.77 Å and 1 Cd at 2.81 Å."], "on_the_method": {"known_error": "This sort of defect wasn't checked systematically, but donors' levels deeper than 0.1 eV were 0.3 eV from measured ones on average, and anion vacancies' 0.5 eV."}}, "run_times": {"this_property": ["Our DFT code, r²SCAN single point, 2 runs (8 atoms): 11 s (45 k-points) and 22 s (180 k-points) on 4 vCPUs (AMD EPYC).", "Our DFT code, r²SCAN single point with band energies (8 atoms, 120 k-points, bands at 195 k-points): 22 s on 16 vCPUs (AMD EPYC).", "Our DFT code, r²SCAN single point with band energies, 2 runs (8 atoms, 120 k-points, bands at 15 k-points): 28 to 32 s each on 4 vCPUs (Intel Xeon).", "Our DFT code, HSE06 single point with band energies (8 atoms, 75 k-points, bands at 1 k-point): 80 s on 16 vCPUs (AMD EPYC).", "Our DFT code, r²SCAN single point with band energies (8 atoms, 100 k-points, bands at 4 k-points): 17 s on 4 vCPUs (AMD EPYC).", "Our DFT code, r²SCAN DFPT Γ-point phonons, permittivity and Born charges with their ground state (8 atoms, 180 k-points, further k-points of its own for the field's response): 2.6 min on 16 vCPUs (AMD EPYC).", "pydefect, finite-size charge corrections, 12 runs: 2 to 3 s each on 4 vCPUs, summing to 25 s.", "Its runs, timed or not, include those on the perfect crystal, and the semilocal search for the defect's structures."]}}